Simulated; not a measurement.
{"formula": "SnS2", "space_group": "P-3m1", "property": "the optical frequencies, with the atoms that move in each", "method": {"name": "lattice dynamics at Γ, starting from the crystal as relaxed in r²SCAN", "program": "our DFT code", "run_in": "r²SCAN", "as_run": ["Our DFT code calculated the vibrations at Γ by perturbation theory in r²SCAN, for the relaxed crystal."], "in_general": "The harmonic frequencies at the zone centre of the primitive cell are calculated in the ground state's own method and magnetic order, for a metal or an insulator. They leave out the longitudinal shift, anharmonicity and the rest of the zone, so they can't show that a crystal is stable. Against 15 or more crystals' measurements, r²SCAN's and HSE06's highest frequency was typically 2 or 3% off, more if soft. Our DFT code gives the force constants, or VASP the forces on displaced atoms, from which our own scripts take them. The scripts impose the crystal's symmetry and the acoustic sum rule, and find the modes."}, "notes": ["Our DFT code calculated the vibrations at Γ by perturbation theory in r²SCAN, for the relaxed crystal."], "values": {"lowest_optical_vibration_at_Γ_in_cm⁻¹": 203, "highest_vibration_at_Γ_without_the_longitudinal_shift_in_cm⁻¹": 345}, "structure": {"cell": {"a": 3.673, "c": 6.275}, "sites": [["Sn", "1a", 0, 0, 0], ["S", "2d", "1/3", "2/3", 0.233]], "relaxed_in": "r²SCAN", "starting_structure": "a measured one from the Crystallography Open Database"}, "notes_on_the_results": {"notes": ["Optical vibrations at Γ in cm⁻¹, each with the element that has the largest share of its kinetic energy: 203 (×2, 100% S), 206 (×2, 65% S), 313 (100% S), 345 (65% S). In a polar crystal these are the transverse frequencies.", "Each element's frequency in cm⁻¹, if one of its atoms moved in every primitive cell, all in step, with the other atoms held, as a root mean square over sites and directions: Sn 154 and S 228. That leaves out the forces between an atom and its own copies, the nearest 3.7 Å away, so an atom that moved alone could be far faster. The root mean square of all the frequencies at Γ, with the three acoustic ones as zero, is 207 cm⁻¹."]}, "run_times": {"this_calculation": ["Our DFT code, r²SCAN DFPT Γ-point phonons with their ground state (3 atoms, 243 k-points): 14 s on 4 vCPUs (Intel Xeon)."]}}